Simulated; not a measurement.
{"formula": "SrZnGa2Sn", "space_group": "Imm2", "property": "electric field gradients and quadrupole couplings", "method": {"name": "r²SCAN", "program": "dft", "known_error": "In our tests on 74 crystals, 83 quadrupole couplings of various elements lay typically 10% from the measured ones, and within 25% four times in five, though small ones can be far off."}, "notes": ["The gradients are for atoms at rest. Vzz is the tensor's principal value of largest size. A coupling is the size of eQVzz/h, for the isotope's tabulated quadrupole moment Q (Stone, IAEA, INDC(NDS)-0833, 2021). A site's number counts its element's sites in the structure's order.", "Spin–orbit coupling is left out, which can move the gradients at and beside Sn. In our tests it moved some heavy elements' by next to nothing, and Bi's in Bi₂Se₃ by over half."], "caution": "Some of these results are doubtful; see the notes after them.", "structure": {"cell": {"a": 4.502, "b": 4.561, "c": 11.054}, "sites": [["Sr", "2a", 0, 0, 0], ["Zn", "2a", 0, 0, 0.384], ["Ga", "2a", 0, 0, 0.6066], ["Ga", "2b", 0, 0.5, 0.7494], ["Sn", "2b", 0, 0.5, 0.2511]], "relaxed_in": "r²SCAN", "starting_structure": "a calculated one from the Alexandria database"}, "values": {"sites": {"Sr": {"Vzz_1e21_V_per_m2": 1.52, "asymmetry": 0.2, "isotope": "87Sr", "quadrupole_coupling_size_MHz": 11.2, "highest_NQR_line_MHz": 1.87}, "Zn": {"Vzz_1e21_V_per_m2": -2.87, "asymmetry": 0.13, "isotope": "67Zn", "quadrupole_coupling_size_MHz": 8.46, "highest_NQR_line_MHz": 2.53}, "Ga1": {"Vzz_1e21_V_per_m2": -4.86, "asymmetry": 0.08, "Vzz_axis": "along c (towards a neighbouring Zn)", "isotope": "69Ga", "quadrupole_coupling_size_MHz": 20.1, "highest_NQR_line_MHz": 10.1}, "Ga2": {"Vzz_1e21_V_per_m2": -7.92, "asymmetry": 0.21, "Vzz_axis": "along c", "isotope": "69Ga", "quadrupole_coupling_size_MHz": 32.8, "highest_NQR_line_MHz": 16.5}, "Sn": {"Vzz_1e21_V_per_m2": -13.1, "asymmetry": 0.36}}}, "ground_state": {"method": "r²SCAN", "program": "dft", "energy_above_hull_meV_per_atom": 35, "magnetic_order": "none"}, "notes_on_the_results": {"notes": ["By Löwdin's projections, Ga1's p orbital along the axis of Vzz holds 0.91 electrons, and the two across it 0.74 each on average; Ga2's p orbital along the axis of Vzz holds 0.92 electrons, and the two across it 0.66 each on average. These counts move charge from anions to cations, so they compare only between sites with like neighbours, and to about 0.03 electron. In our tests such counts followed large changes of a gradient, but not always those of about 10%.", "At Sr, Zn and Sn, a coarser mesh of k-points may change the gradient by up to a quarter, or by 0.04 × 10²¹ V/m² where it is small."]}, "run_times": {"this_property": ["r²SCAN single point with electric field gradients (5 atoms, 3,600 k-points): 26 s on 16 vCPUs (AMD EPYC).", "r²SCAN single point with electric field gradients (5 atoms, 1,600 k-points): 47 s on 4 vCPUs (AMD EPYC).", "r²SCAN single point (5 atoms, 864 k-points): 43 s on 4 vCPUs (AMD EPYC).", "Together these used 13 vCPU-minutes."]}}